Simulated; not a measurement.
{"formula": "Cs5IO6", "space_group": "C2/m", "property": "orbital make-up of the electronic states", "method": {"name": "r²SCAN, with Löwdin's projections of the states", "program": "our DFT code", "known_error": "In our tests on 61 crystals, our DFT code and VASP agreed within 0.05 eV on a centre and 1 point on a share nine times in ten, but another choice of orbitals often changes a share by 10 to 60% of itself, and typically moves a centre by 0.1 eV, or by 0.3 for an early metal's d and 0.7 for a metal's p."}, "notes": ["Our DFT code projects the states on free atoms' orbitals, made orthogonal by Löwdin's method, and our own script averages over energy, so counts and shares are approximate.", "A shell's centre is the mean energy of the middle 80% of its filled states, over all its element's atoms, and its marks are the means around their 10% and 90% points. Its count includes its share of the bonds, so a formally empty shell has one too.", "What a shell has below the lowest energy that is counted, as in the 2s bands of N, O and F, is left out, so its count can be short.", "Energies are from the valence-band top, and states are counted down to −12 eV, or −17 for Cs 5p. A shell may have gaps between its marks, so its centre is a mean and needn't be a level. Weight in a distant band can pull a mark far out, and the centre too.", "The shares of the highest filled and the lowest empty state are means over any states that are degenerate with them. Those within 0.3 eV can differ, since a flatter band nearby can outweigh that state.", "The empty d shell of Cs isn't projected on, so the other atoms' shares take in part of that weight.", "These states are calculated without spin–orbit coupling, which would split Cs 5p and I 5p.", "The remaining notes are on the crystal's structure and ground state.", "The gap in r²SCAN is typically 20 to 30% too narrow, by our tests."], "caution": "Some of these results are doubtful; see the notes after them.", "values": {"filled_shells": {"Cs 5p": {"electrons_per_atom": 5.9, "centre_eV": -8.02, "lower_mark_eV": -9.0, "upper_mark_eV": -7.2}, "I 5p": {"electrons_per_atom": 1.5, "centre_eV": -5.29, "lower_mark_eV": -5.4, "upper_mark_eV": -5.2}, "O 2p": {"electrons_per_atom": 5.2, "centre_eV": -1.59, "lower_mark_eV": -5.3, "upper_mark_eV": -0.2}}, "shares_within_0.3_eV_of_the_valence_band_top_percent": {"O 2p": 96, "the rest": 4}, "shares_within_0.3_eV_of_the_conduction_band_bottom_percent": {"O 2p": 17, "the rest": 83}, "shares_of_the_highest_filled_state_percent": {"O 2p": 97, "the rest": 3}, "shares_of_the_lowest_empty_state_percent": {"O 2p": 15, "the rest": 85}}, "structure": {"cell": {"a": 7.077, "b": 12.231, "c": 6.756, "beta": 109.88}, "sites": [["Cs", "2a", 0, 0, 0], ["Cs", "4g", 0, 0.3348, 0], ["Cs", "4h", 0, 0.1671, 0.5], ["I", "2d", 0, 0.5, 0.5], ["O", "4i", 0.3399, 0, 0.6794], ["O", "8j", 0.1684, 0.3897, 0.6724]], "relaxed_in": "r²SCAN", "starting_structure": "a calculated one, made by putting other elements into a structure from the Materials Project or the Crystallography Open Database and relaxing it with the learned potential PET-OMat"}, "ground_state": {"method": "r²SCAN", "program": "our DFT code", "energy_above_hull_meV_per_atom": 0, "magnetic_order": "none"}, "notes_on_the_results": {"notes": ["The highest energy at which Cs 5p holds most of the states is −7.15 eV, and the next band begins 1.75 eV above that.", "The rest of the states lies in shells that aren't named, such as most elements' outer s, or in no orbital, as between the atoms. At the conduction-band bottom it is so large that the named shells are a poor description. Most metals' empty p shells aren't projected on, so their neighbours' counts and shares take in part of that weight."]}, "run_times": {"this_property": ["Our DFT code, r²SCAN single point with density of states (12 atoms, 100 k-points, 900-point k-mesh for the density of states): 47 s on 16 vCPUs (Intel Xeon)."]}}